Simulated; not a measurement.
{"formula": "Ca4Co3C5", "space_group": "P-1", "property": "magnetic ordering temperature, exchange couplings and magnons", "method": {"name": "r²SCAN linear response, with a classical Monte Carlo", "program": "The DFT code and UppASD 6.0.2"}, "notes": ["These values belong to the calculated collinear order, which may well not be the real one, and another order would have others.", "The spins are turned slightly, with all the electrons free to relax, and the energy is mapped on E = −Σ J e·e over pairs of unit vectors, so a positive J favours parallel spins.", "The Curie–Weiss temperature is much rougher than an ordering temperature, and can have the wrong sign where couplings compete.", "A coupling's neighbours are the number of such pairs that an atom of its first site has, on average.", "An element's sites are numbered as they come in the structure.", "The remaining notes are on the crystal's structure and ground state.", "r²SCAN puts the magnetic metals Cr, Fe and Co too low in energy beside many of their compounds, so one that has been made can seem unstable, most of all where that element is among its competing phases.", "In an intermetallic compound, boride, carbide or silicide of a transition metal, the gap in r²SCAN can be too wide as well as too narrow.", "r²SCAN can choose the wrong magnetic order, or give one to a crystal that really has none."], "caution": "Some of these results are doubtful; see the notes after them.", "values": {"neel_temperature_K": 300, "mean_field_temperature_K": 846, "curie_weiss_temperature_K": 197, "model_keeps_the_order": true, "magnon_bandwidth_meV": 606, "fastest_magnon_speed_km_per_s": 46, "slowest_magnon_speed_km_per_s": 20, "mean_spins_with_what_they_induce_μB": {"Co1": 1.4, "Co2": 0.84}, "chief_couplings": [{"pair": "Co1–Co2", "distance_Å": 2.44, "neighbours": 2, "spins": "parallel", "J_meV": 88.4}, {"pair": "Co1–Co2", "distance_Å": 2.76, "neighbours": 2, "spins": "opposed", "J_meV": -23.7}, {"pair": "Co2–Co2", "distance_Å": 3.65, "neighbours": 1, "spins": "opposed", "J_meV": 9.7}, {"pair": "Co2–Co2", "distance_Å": 3.72, "neighbours": 2, "spins": "opposed", "J_meV": 16.4}, {"pair": "Co2–Co2", "distance_Å": 4.88, "neighbours": 1, "spins": "parallel", "J_meV": 20.0}, {"pair": "Co2–Co2", "distance_Å": 6.38, "neighbours": 1, "spins": "opposed", "J_meV": -8.7}, {"pair": "Co2–Co2", "distance_Å": 7.87, "neighbours": 1, "spins": "opposed", "J_meV": -9.5}, {"pair": "Co2–Co2", "distance_Å": 7.87, "neighbours": 2, "spins": "parallel", "J_meV": -0.1}, {"pair": "Co1–Co1", "distance_Å": 3.72, "neighbours": 2, "spins": "opposed", "J_meV": -47.0}]}, "structure": {"cell": {"a": 3.724, "b": 5.867, "c": 9.431, "alpha": 97.84, "beta": 99.41, "gamma": 108.14}, "sites": [["Ca", "2i", 0.3122, 0.1978, 0.4026], ["Ca", "2i", 0.442, 0.6788, 0.165], ["Co", "1a", 0, 0, 0], ["Co", "2i", 0.2533, 0.7559, 0.8389], ["C", "1d", 0.5, 0, 0], ["C", "2i", 0.0664, 0.7339, 0.3878], ["C", "2i", 0.0773, 0.4856, 0.6916]], "relaxed_in": "r²SCAN", "starting_structure": "a calculated one, made by putting other elements into a structure from the Materials Project or the Crystallography Open Database and relaxing it with the learned potential PET-OMat"}, "ground_state": {"method": "r²SCAN", "program": "dft", "energy_above_hull_meV_per_atom": 60, "magnetic_order": "antiferromagnetic"}, "notes_on_the_results": {"notes": ["In this calculation it is an insulator, with a gap of 0.41 eV. That is judged on a k-mesh, between whose points so narrow a gap may close.", "All of one atom's couplings add up to: Co1 +330, Co2 +110 meV. In such a sum each counts as positive where it favours this order. The model fades them out between 7 and 14 Å, and each sum is of the faded ones, though the chief couplings are given whole. In the model, parallel spins lie 51 meV per spin above this order, with the structure held.", "In the model this order is stable against every small turn, so no spiral, canting or other order lies lower.", "The magnons are from linear spin-wave theory without anisotropy. The highest magnons lie above this calculation's gap of about 0.41 eV, though the theory assumes that they lie far below the electrons' own excitations. So their bandwidth may be far too high.", "The response is on a k-mesh of 90 points, with a smearing of 0.05 eV.", "With the same couplings, quantum spins that all had one S would have mean-field and Curie–Weiss temperatures (S + 1)/S times as large as these classical ones. But the model's moments differ in size, and if the real spins do too, no such factor holds.", "The remaining notes are on the crystal's structure and ground state.", "The crystal's relaxation began in space group C2/m with 12 atoms in the primitive cell, and didn't keep that symmetry.", "Against the structure on which the magnetic orders were first compared, the lowest one's relaxation strains the crystal by up to 2.3% and shifts atoms by up to 0.17 Å."]}, "run_times": {"this_property": ["r²SCAN single point (24 atoms, 48 k-points, spin-polarised, light settings): 15 s on 16 vCPUs (AMD EPYC).", "r²SCAN single point with exchange couplings (24 atoms, 90 k-points, spin-polarised): 3.3 min on 16 vCPUs (Intel Xeon).", "UppASD, classical Heisenberg Monte Carlo temperature scan with the model's ground state and spin waves (6 spins and 574 couplings per cell, supercells of some thousands of spins): 2.6 min on 2 vCPUs (AMD EPYC).", "Together these used 62 vCPU-minutes."]}}